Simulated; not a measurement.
{"property": "formation energy and charge levels of a defect in a 2D semiconductor or insulator", "host": "monolayer SnS₂ (1T)", "formula": "SnS2", "defect": "B on a site of Sn", "symbol": "B_Sn", "series": ["Atoms on a site of Sn, in monolayer SnS₂, with what is put in changing", "Monolayers with B on the site of a cation, with the host changing"], "method": "Plane-wave PAW DFT in our DFT code, on a free-standing monolayer that repeats only in its plane, with no symmetry and no vibrations. r²SCAN+rVV10 made 99 rough relaxations in a cell of 36 sites at one k-point, from different sites, remade bonds, random moves and net spins, and from the lowest neutral shapes among 120 relaxations in the learned potential PET-MAD and in another. r²SCAN+rVV10 relaxed the lowest few at each charge in the main cell of 108 sites at Γ, and HSE06, which has no dispersion here, relaxed the lowest few of those, and each charge's shape at the next. r²SCAN+rVV10 also tried HSE06's lowest. rev-vdW-DF2 relaxed only r²SCAN+rVV10's lowest, or failing that HSE06's. Each of these three functionals has its own lattice, which is held. Forces were brought under 0.025 eV/Å. The charges from −2 to +2 were tried. The screened hybrid is a single point on HSE06's structure. It is r²SCAN with a share of exact exchange that follows the sheet's calculated screening, from 13% at short range to 100% at long range. Spin–orbit coupling is only in the values that name it, which are single points with any moment along the normal. Each listed charge's lowest state in the main cell was tested by our DFT code's search for lower electronic states. A charged cell is corrected to a lone defect by our own form of the dielectric-slab correction (after Komsa and others, Phys. Rev. X 4, 031044), with r²SCAN+rVV10's static polarisabilities and the far atoms' potentials.", "lab_check_and_known_error": "This kind missed its lab check for levels, sites and ionisation energies, and passed it for the type of doping. The levels were measured by tunnelling in Mo and W dichalcogenides on substrates, while these sheets are free, and are themselves uncertain by 0.1 to 0.35 eV. With spin–orbit shifts added, HSE06's one-electron levels missed 21 measured depths by 0.30 eV on average (14% of the gap, against a mark of 10%), mostly by being shallower, and ordered 87% of clearly different pairs rightly. Its charge transition levels missed 12 by 0.29 eV (15%), the screened hybrid's by 0.27 (14%), and both ordered only 55% rightly. HSE06 had the measured type of doping in 24 of 26 cases, and the site, shape or spin in 10 of 14, some of them measured on thicker crystals, and two hosts' ionisation energies missed by 3% on average. Before doubtful measurements were set aside those were 25 of 29, 10 of 15 and, for three hosts, 6%. No formation energy was checked against a measurement. In r²SCAN+rVV10, and mostly in Mo and W dichalcogenides, a cell about twice as large moved formation energies and levels by 0.02 eV on average (under 1% of the mean energy or gap), though a shallow carrier's can move by 0.2. In that functional VASP repeated 49 formation energies to 0.02 eV on average (0.7% of their mean size), and 99 levels to under 0.01 eV (0.3% of the gap). In 59 cases from across this kind, a search with three times the starts found an HSE06 state that was over 0.1 eV lower (4% of a typical gap) at 10 of 195 charges, by up to 0.85 eV, though at none in a Mo or W dichalcogenide.", "definitions": "A defect counts as named while its guests stay near their sites and no other atom leaves its own by most of a bond. Other defects of the same atoms, such as swaps, weren't searched in full. Charge transition levels are thermodynamic, between the lowest shapes and spins found at each charge, and include the weakly screened energy of charging a sheet in vacuum. Of the band gaps, only the screened hybrid's and G₀W₀'s have that energy too, so a level just beyond another method's edge (a negative depth) can be inside a free sheet's gap. The screened hybrid's depths can be a few tenths of an eV too large, as its gap is mostly wider than G₀W₀'s and lacks spin–orbit coupling. A substrate or a dielectric would narrow the gap, and make donors and acceptors shallower. A carrier spreads over the cell if its mean weight on the outer half of the atoms is over 60% of that on all. A charge that is only such a carrier isn't counted, and a method that doesn't hold a charge has no value for its levels. A defect that is positive at mid-gap acts as a donor, and one that is negative as an acceptor, while a neutral one may still be a deep trap. There two charges are given where a level lies within 0.1 eV, and a neutral defect's spread carrier counts as given up. The screening length is 2π times the in-plane polarisability. One-electron levels are Kohn–Sham eigenvalues above that method's valence band, aligned by the far atoms with no charge correction. They're among the ten bands on either side of the last filled one, less those that spread over the cell. Without spin or spin–orbit coupling each holds two electrons. HSE06's solid reservoirs have r²SCAN+rVV10's cells, which are scaled to its own minimum unless they hold layers, chains or molecules. In a limit that is rich in one of the host's elements, the monolayer sets the other's, and no further compound is considered. A method in which the monolayer is unstable against its elements has no such limits. Heights count from the bent sheet, and nearest atoms are in Å from the defect's middle, with z along the normal. Moments are Hirshfeld's. A small v is a vacancy.", "notes": ["B_Sn(+1) is counted, in r²SCAN+rVV10 and the runs that start from it, with another shape. There: One S lies 1.29 Å along the normal and 0.55 Å sideways from a site of Sn, with 1 B at 1.91 Å and 1 S at 2.03 Å. From it, that site's other neighbours are 4 S at 3.16, 3.18, 3.21 and 3.27 Å. One B lies 0.60 Å along the normal and 0.19 Å sideways from a site of Sn, with 4 S at 1.91, 1.94 (×2) and 1.97 Å. Around a taken site of Sn, S–S has closed from 3.66 to 3.04 Å, S–S has closed from 3.66 to 3.15 Å and S–S has closed from 3.66 to 3.20 Å. A site of S is empty, and around it Sn–Sn is 3.98 Å, against 3.66 Å in the perfect sheet. Those two sites are 2.57 Å apart. The sheet bends by 0.3 Å across the cell.", "B_Sn(0) is counted, in r²SCAN+rVV10 and the runs that start from it, with another shape. There: One S lies 1.26 Å along the normal and 0.53 Å sideways from a site of Sn, with 1 B at 1.92 Å and 1 S at 2.04 Å. From it, that site's other neighbours are 4 S at 3.15, 3.19 (×2) and 3.26 Å. One B lies 0.64 Å along the normal and 0.22 Å sideways from a site of Sn, with 4 S at 1.92 (×2) and 1.96 (×2) Å. Around a taken site of Sn, S–S has closed from 3.66 to 3.06 Å, S–S has closed from 3.66 to 3.15 Å and S–S has closed from 3.66 to 3.19 Å. A site of S is empty, and around it Sn–Sn is 3.78 Å, against 3.66 Å in the perfect sheet. Those two sites are 2.57 Å apart. The sheet bends by 0.3 Å across the cell.", "At the charge -2, r²SCAN+rVV10 didn't hold a further electron at the defect.", "The charge +3 wasn't tried, and may be stable too.", "In HSE06 the charge +2 is stable over less than 0.15 eV, which is within the method's error."], "host_values": {"lattice_constants_Å": {"HSE06": [3.66], "r²SCAN+rVV10": [3.655], "rev-vdW-DF2": [3.683]}, "bonds_in_HSE06_Å": {"Sn–S": [2.56]}, "band_gap_eV": {"HSE06": 2.52, "screened hybrid": 3.58, "r²SCAN+rVV10": 1.95, "rev-vdW-DF2": 1.48, "r²SCAN+rVV10 with spin–orbit coupling": 1.96, "G₀W₀ from r²SCAN, on HSE06's structure": 3.38}, "valence_band_from_the_vacuum_eV": {"HSE06": -7.44, "screened hybrid": -8.03, "r²SCAN+rVV10": -7.11, "rev-vdW-DF2": -6.95, "r²SCAN+rVV10 with spin–orbit coupling": -7.11}, "static_screening_length_in_r²SCAN+rVV10_Å": 46.2, "carriers_trapped_by_the_perfect_sheet": {"about": "In the same cells and methods, the sheet with no defect was searched for a pair of holes or of electrons that traps itself, from joined atoms and broken bonds, and in HSE06 for a single carrier, from a few distortions. A positive depth means that they are lower trapped than in the band, and a negative one that the state is metastable. No barrier to trapping was calculated, and none of this was checked against a measurement.", "states": [{"carriers": "two holes", "structure_in_HSE06": "Of the host's atoms, these have drawn together: S–S from 3.66 to 2.11 Å. Of the host's atoms, these have drawn apart: S–Sn from 2.56 to 3.73 Å and S–Sn from 2.56 to 3.74 Å. The sheet bends by 0.2 Å across the cell.", "transition": "(+2/0)", "above_the_valence_band_eV": {"HSE06": 0.08, "screened hybrid": 0.51, "r²SCAN+rVV10": -0.37}}]}, "formation_energy_eV_per_formula_unit": {"HSE06": -1.36, "r²SCAN+rVV10": -1.38, "rev-vdW-DF2": -1.11}}, "formation_energy_when_neutral_eV": {"caution": "Some of these results are doubtful; see the notes after them.", "from α-B and α-Sn": {"HSE06": 2.25, "r²SCAN+rVV10": 2.52, "rev-vdW-DF2": 1.85}, "on the two limits": "They are lower bounds, since a guest's own compounds with the host's elements may form first, which can raise them by several eV.", "Sn-rich, with B from α-B": {"HSE06": 2.25, "r²SCAN+rVV10": 2.52, "rev-vdW-DF2": 1.85}, "S-rich, with B from α-B": {"HSE06": 0.9, "r²SCAN+rVV10": 1.14, "rev-vdW-DF2": 0.74}, "notes_on_the_results": {"caution": ["At the charge 0, r²SCAN+rVV10 has another shape or spin than HSE06, and rev-vdW-DF2 starts from that."]}}, "charge_with_the_Fermi_level_at_mid_gap": {"HSE06": "+1", "screened hybrid": "+1", "r²SCAN+rVV10": "+1", "rev-vdW-DF2": "+1"}, "charges_stable_within_the_gap": {"HSE06": [2, 1, -1], "screened hybrid": [2, 1, -1]}, "charge_transition_levels": [{"transition": "(+2/+1)", "caution": "Some of these results are doubtful; see the notes after them.", "from_the_vacuum_eV": {"HSE06": -7.26, "screened hybrid": -7.3, "r²SCAN+rVV10": -7.26, "rev-vdW-DF2": -7.29, "r²SCAN+rVV10 with spin–orbit coupling": -7.26}, "above_the_valence_band_eV": {"HSE06": 0.18, "screened hybrid": 0.73, "r²SCAN+rVV10": -0.15, "rev-vdW-DF2": -0.35, "r²SCAN+rVV10 with spin–orbit coupling": -0.15}, "below_the_conduction_band_eV": {"HSE06": 2.34, "screened hybrid": 2.86, "r²SCAN+rVV10": 2.1, "rev-vdW-DF2": 1.83, "r²SCAN+rVV10 with spin–orbit coupling": 2.1}, "notes_on_the_results": {"caution": ["In HSE06 the perfect sheet's own level for trapped holes is deeper than this one or within 0.2 eV of it, so in this step the defect holds them little better, if at all. At the charge +1, r²SCAN+rVV10 has another shape or spin than HSE06, and rev-vdW-DF2 starts from that. At the charge +2 the same atoms were 0.3 eV lower as another defect, in r²SCAN+rVV10's rough search, which isn't counted."]}}, {"transition": "(+1/0)", "caution": "Some of these results are doubtful; see the notes after them.", "from_the_vacuum_eV": {"HSE06": -5.64, "screened hybrid": -5.74, "r²SCAN+rVV10": -5.74, "rev-vdW-DF2": -5.92, "r²SCAN+rVV10 with spin–orbit coupling": -5.74}, "above_the_valence_band_eV": {"HSE06": 1.81, "screened hybrid": 2.29, "r²SCAN+rVV10": 1.37, "rev-vdW-DF2": 1.03, "r²SCAN+rVV10 with spin–orbit coupling": 1.37}, "below_the_conduction_band_eV": {"HSE06": 0.72, "screened hybrid": 1.3, "r²SCAN+rVV10": 0.58, "rev-vdW-DF2": 0.46, "r²SCAN+rVV10 with spin–orbit coupling": 0.58}, "notes_on_the_results": {"caution": ["At the charge +1, r²SCAN+rVV10 has another shape or spin than HSE06, and rev-vdW-DF2 starts from that. At the charge 0, r²SCAN+rVV10 has another shape or spin than HSE06, and rev-vdW-DF2 starts from that. In HSE06 the charge 0 is never the lowest (negative U)."]}}, {"transition": "(0/-1)", "from_the_vacuum_eV": {"HSE06": -5.77, "screened hybrid": -5.97, "r²SCAN+rVV10": -5.94, "rev-vdW-DF2": -5.58, "r²SCAN+rVV10 with spin–orbit coupling": -5.94}, "above_the_valence_band_eV": {"HSE06": 1.67, "screened hybrid": 2.05, "r²SCAN+rVV10": 1.17, "rev-vdW-DF2": 1.36, "r²SCAN+rVV10 with spin–orbit coupling": 1.17}, "below_the_conduction_band_eV": {"HSE06": 0.85, "screened hybrid": 1.53, "r²SCAN+rVV10": 0.78, "rev-vdW-DF2": 0.12, "r²SCAN+rVV10 with spin–orbit coupling": 0.79}, "notes_on_the_results": {"caution": ["At the charge 0, r²SCAN+rVV10 has another shape or spin than HSE06, and rev-vdW-DF2 starts from that. In HSE06 the charge 0 is never the lowest (negative U)."]}}, {"transition": "(+1/-1)", "caution": "Some of these results are doubtful; see the notes after them.", "from_the_vacuum_eV": {"HSE06": -5.7, "screened hybrid": -5.86, "r²SCAN+rVV10": -5.84, "rev-vdW-DF2": -5.75, "r²SCAN+rVV10 with spin–orbit coupling": -5.84}, "above_the_valence_band_eV": {"HSE06": 1.74, "screened hybrid": 2.17, "r²SCAN+rVV10": 1.27, "rev-vdW-DF2": 1.19, "r²SCAN+rVV10 with spin–orbit coupling": 1.27}, "below_the_conduction_band_eV": {"HSE06": 0.79, "screened hybrid": 1.42, "r²SCAN+rVV10": 0.68, "rev-vdW-DF2": 0.29, "r²SCAN+rVV10 with spin–orbit coupling": 0.68}, "notes_on_the_results": {"caution": ["At the charge +1, r²SCAN+rVV10 has another shape or spin than HSE06, and rev-vdW-DF2 starts from that."]}}], "agreement_of_the_methods": "HSE06, r²SCAN+rVV10 and rev-vdW-DF2 agree on the sign of the formation energy from the elements, and span 0.67 eV, or 27% of the largest. HSE06, screened hybrid, r²SCAN+rVV10 and rev-vdW-DF2 agree on its charge at mid-gap. From the vacuum, the 4 functionals' (+2/+1) levels span 0.04 eV, or 2% of HSE06's gap. From the vacuum, the 4 functionals' (+1/0) levels span 0.28 eV, or 11% of HSE06's gap. From the vacuum, the 4 functionals' (0/-1) levels span 0.39 eV, or 15% of HSE06's gap. From the vacuum, the 4 functionals' (+1/-1) levels span 0.16 eV, or 6% of HSE06's gap.", "states": [{"charge": 2, "method": "HSE06", "net_spin_μB": 1, "structure": "One S lies 0.97 Å along the normal and 0.81 Å sideways from a site of Sn, with 1 B at 1.91 Å and 1 S at 2.02 Å. From it, that site's other neighbours are 4 S at 2.77, 3.03, 3.12 and 3.23 Å. One B lies 0.84 Å sideways from a site of Sn, with 4 S at 1.91 (×3) and 1.94 Å. Around a taken site of Sn, S–S has closed from 3.66 to 3.05 Å. A site of S is empty, and around it Sn–Sn is 4.14 Å, against 3.66 Å in the perfect sheet. Those two sites are 2.56 Å apart. The sheet bends by 0.2 Å across the cell.", "largest_moments_μB": ["S 0.39", "S 0.39", "S 0.06"], "Bader_charges_e": ["S -0.37", "B +1.59"], "one_electron_levels_in_the_gap_eV": {"HSE06": ["0.37: up, filled, 94% on S, 5% on Sn", "1.93: down, empty, 89% on S, 10% on Sn"], "r²SCAN+rVV10 with spin–orbit coupling": ["0.38: filled", "1.27: empty"]}, "charge_correction_eV": 2.39, "nearest_atoms": ["S 0.69 -0.25 1.02", "B -0.70 -1.15 0.08", "S -0.11 -2.54 -1.10", "S -1.88 -1.80 1.46", "S -1.58 0.13 -1.09", "S 1.99 -1.64 1.70", "S 1.90 0.34 -1.40", "Sn -1.99 2.47 -0.11", "Sn 2.14 2.55 -0.34", "Sn -1.92 -3.97 0.10", "Sn -3.78 -0.77 0.08", "Sn 3.84 -0.63 -0.09", "S 0.00 3.37 -1.42", "S 3.73 1.49 1.33", "S -1.78 4.45 1.42", "S 1.89 4.44 1.32", "Sn 1.79 -3.84 0.11", "S -3.64 1.39 1.46", "S -3.69 -2.85 -1.39"], "next_states_found": [{"higher_by_eV": {"HSE06": 0.18}, "net_spin_μB": 1, "structure": "One S lies 0.08 Å along the normal and 1.00 Å sideways from a site of Sn, with 1 B at 1.91 Å and 1 S at 2.05 Å. From it, that site's other neighbours are 4 S at 2.68, 3.03, 3.05 and 3.16 Å. One B lies 0.36 Å along the normal and 0.84 Å sideways from a site of Sn, with 4 S at 1.92 (×3) and 1.94 Å. Around a taken site of Sn, S–S has closed from 3.66 to 3.20 Å. A site of S is empty, and around it Sn–Sn is 4.15 Å, against 3.66 Å in the perfect sheet. Those two sites are 2.56 Å apart. The sheet bends by 0.3 Å across the cell."}]}, {"charge": 1, "method": "HSE06", "net_spin_μB": 0, "structure": "One S lies 1.41 Å along the normal and 0.77 Å sideways from a site of Sn, with 1 B at 1.91 Å and 1 S at 2.04 Å. From it, that site's other neighbours are 4 S at 3.03, 3.23, 3.32 and 3.46 Å. One B lies 0.21 Å along the normal and 0.77 Å sideways from a site of Sn, with 4 S at 1.91, 1.94 (×2) and 1.97 Å. Around a taken site of Sn, S–S has closed from 3.66 to 2.97 Å. A site of S is empty, and around it Sn–Sn is 4.11 Å, against 3.66 Å in the perfect sheet. Those two sites are 2.56 Å apart. The sheet bends by 0.3 Å across the cell.", "Bader_charges_e": ["S -0.52", "B +1.56"], "one_electron_levels_in_the_gap_eV": {"HSE06": ["0.10: filled, 93% on S, 7% on Sn", "0.62: filled, 92% on S, 6% on Sn"], "r²SCAN+rVV10 with spin–orbit coupling": ["0.86 (×2): filled"]}, "charge_correction_eV": 0.59, "nearest_atoms": ["S 0.63 -0.26 1.45", "B -0.65 -1.12 0.33", "S -0.08 -2.47 -0.93", "S -1.96 -1.83 1.58", "S -1.53 0.13 -0.92", "S 2.17 -1.59 1.64", "Sn -1.98 2.46 -0.06", "S 2.01 0.35 -1.67", "Sn 2.11 2.42 -0.45", "Sn -1.90 -3.96 0.17", "Sn -3.76 -0.78 0.14", "S -0.05 3.35 -1.45", "S 1.88 4.36 1.25", "S -1.77 4.43 1.44", "Sn 3.73 -0.66 -0.23", "S 3.74 1.47 1.24", "Sn 1.82 -3.82 0.18", "S -3.68 1.40 1.52", "S -3.67 -2.86 -1.35"], "next_states_found": [{"higher_by_eV": {"HSE06": 0.02}, "net_spin_μB": 0, "structure": "One S lies 1.32 Å along the normal and 0.58 Å sideways from a site of Sn, with 1 B at 1.90 Å and 1 S at 2.03 Å. From it, that site's other neighbours are 4 S at 3.15, 3.17 and 3.25 (×2) Å. One B lies 0.57 Å along the normal and 0.20 Å sideways from a site of Sn, with 4 S at 1.90, 1.94 (×2) and 1.96 Å. Around a taken site of Sn, S–S has closed from 3.66 to 3.03 Å, S–S has closed from 3.66 to 3.14 Å and S–S has closed from 3.66 to 3.19 Å. A site of S is empty, and around it Sn–Sn is 4.00 Å, against 3.66 Å in the perfect sheet. Those two sites are 2.56 Å apart. The sheet bends by 0.4 Å across the cell."}]}, {"charge": 0, "method": "HSE06", "net_spin_μB": 1, "structure": "One S lies 1.27 Å along the normal and 0.77 Å sideways from a site of Sn, with 1 B at 1.91 Å and 1 S at 2.04 Å. From it, that site's other neighbours are 4 S at 3.04, 3.18, 3.31 and 3.45 Å. One B lies 0.12 Å along the normal and 0.83 Å sideways from a site of Sn, with 4 S at 1.91, 1.94 (×2) and 1.95 Å. Around a taken site of Sn, S–S has closed from 3.66 to 2.99 Å. A site of S is empty, and around it Sn–Sn is 4.00 Å, against 3.66 Å in the perfect sheet. Those two sites are 2.56 Å apart. The sheet bends by 0.3 Å across the cell.", "largest_moments_μB": ["Sn 0.31", "S 0.16", "S 0.16", "S 0.12", "S 0.11"], "Bader_charges_e": ["S -0.53", "B +1.57"], "one_electron_levels_in_the_gap_eV": {"HSE06": ["0.12: up, filled, 93% on S, 7% on Sn", "0.69: up, filled, 92% on S, 6% on Sn", "1.41: up, filled, 66% on S, 33% on Sn", "0.06 (×2): down, filled, 92% on S, 8% on Sn", "0.14: down, filled, 93% on S, 7% on Sn", "0.70: down, filled, 93% on S, 6% on Sn", "2.37: down, empty, 65% on S, 35% on Sn"], "r²SCAN+rVV10 with spin–orbit coupling": ["0.08 (×2): filled", "0.86: filled", "0.91: filled", "1.36: filled", "1.79: empty"]}, "nearest_atoms": ["S 0.63 -0.23 1.29", "B -0.67 -1.16 0.24", "S -1.62 0.04 -0.93", "S -0.07 -2.52 -1.00", "S -1.89 -1.90 1.57", "S 2.15 -1.57 1.56", "Sn -1.80 2.39 0.35", "S 2.05 0.39 -1.79", "Sn 2.09 2.46 -0.54", "Sn -1.90 -3.97 0.14", "Sn -3.74 -0.77 0.22", "Sn 3.73 -0.64 -0.31", "S -0.01 3.43 -1.43", "S 3.72 1.49 1.16", "S 1.94 4.39 1.26", "Sn 1.82 -3.81 0.11", "S -1.74 4.68 1.62", "S -3.69 -2.86 -1.33", "S -3.78 1.29 1.73"], "next_states_found": [{"higher_by_eV": {"HSE06": 0.02}, "net_spin_μB": 1, "structure": "One S lies 1.29 Å along the normal and 0.55 Å sideways from a site of Sn, with 1 B at 1.91 Å and 1 S at 2.03 Å. From it, that site's other neighbours are 4 S at 3.15, 3.18, 3.22 and 3.24 Å. One B lies 0.60 Å along the normal and 0.23 Å sideways from a site of Sn, with 4 S at 1.91, 1.94 (×2) and 1.96 Å. Around a taken site of Sn, S–S has closed from 3.66 to 3.05 Å, S–S has closed from 3.66 to 3.14 Å and S–S has closed from 3.66 to 3.18 Å. A site of S is empty, and around it Sn–Sn is 3.80 Å, against 3.66 Å in the perfect sheet. Those two sites are 2.56 Å apart. The sheet bends by 0.3 Å across the cell."}, {"higher_by_eV": {"HSE06": 0.07}, "net_spin_μB": 1, "structure": "One S lies 1.29 Å along the normal and 0.51 Å sideways from a site of Sn, with 1 B at 1.90 Å and 1 S at 2.03 Å. From it, that site's other neighbours are 4 S at 3.15, 3.18 and 3.24 (×2) Å. One B lies 0.60 Å along the normal and 0.11 Å sideways from a site of Sn, with 4 S at 1.90, 1.92, 1.94 and 1.98 Å. Around a taken site of Sn, S–S has closed from 3.66 to 3.05 Å, S–S has closed from 3.66 to 3.16 Å and S–S has closed from 3.66 to 3.18 Å. A site of S is empty, and around it Sn–Sn is 3.85 Å, against 3.66 Å in the perfect sheet. Those two sites are 2.56 Å apart. The sheet bends by 0.4 Å across the cell."}]}, {"charge": -1, "method": "HSE06", "net_spin_μB": 0, "structure": "One B lies 1.25 Å along the normal from a site of Sn, with 3 S at 1.84 Å. From it, that site's other neighbours are 3 S at 3.69 Å. Around a taken site of Sn, S–S has closed from 3.66 to 3.17 Å (×3). The sheet bends by 0.3 Å across the cell.", "Bader_charges_e": ["B +1.71"], "one_electron_levels_in_the_gap_eV": {"HSE06": ["0.07: filled, 93% on S, 5% on Sn", "0.14: filled, 92% on S, 8% on Sn", "0.52 (×2): filled, 94% on S, 5% on Sn"], "r²SCAN+rVV10 with spin–orbit coupling": ["0.13 (×2): filled", "0.19 (×2): filled", "0.65 (×4): filled"]}, "charge_correction_eV": 0.61, "nearest_atoms": ["B 0.00 0.00 1.00", "S 1.59 -0.92 1.18", "S -1.58 -0.92 1.18", "S 0.00 1.83 1.18", "S -2.03 1.17 -1.84", "S 2.03 1.17 -1.85", "S 0.00 -2.35 -1.85", "Sn -1.88 3.06 -0.32", "Sn 1.88 3.06 -0.33", "Sn -1.71 -3.15 -0.32", "Sn -3.59 0.10 -0.32", "Sn 1.71 -3.16 -0.32", "Sn 3.59 0.10 -0.33"], "next_states_found": [{"higher_by_eV": {"HSE06": 0.15}, "net_spin_μB": 0, "structure": "One B lies 0.67 Å along the normal and 0.42 Å sideways from a site of Sn, with 4 S at 1.95 (×2), 1.99 and 2.01 Å. From it, that site's other neighbours are 2 S at 3.61 Å. Around a taken site of Sn, S–S has closed from 3.66 to 3.05 Å (×2), S–S has closed from 3.59 to 3.09 Å and S–S has closed from 3.59 to 3.10 Å. The sheet bends by 0.3 Å across the cell."}, {"higher_by_eV": {"HSE06": 0.5}, "net_spin_μB": 0, "structure": "One S lies 1.30 Å along the normal and 0.50 Å sideways from a site of Sn, with 1 B at 1.92 Å and 1 S at 2.03 Å. From it, that site's other neighbours are 4 S at 3.16, 3.18, 3.20 and 3.23 Å. One B lies 0.61 Å along the normal and 0.26 Å sideways from a site of Sn, with 4 S at 1.92 (×2), 1.95 and 1.97 Å. Around a taken site of Sn, S–S has closed from 3.66 to 3.06 Å, S–S has closed from 3.66 to 3.14 Å and S–S has closed from 3.66 to 3.15 Å. A site of S is empty, and around it Sn–Sn is 3.62 Å, against 3.66 Å in the perfect sheet. Those two sites are 2.56 Å apart. The sheet bends by 0.3 Å across the cell."}]}], "lowest_neutral_shapes_of_the_search": [{"method": "r²SCAN+rVV10, roughly, in the small cell", "above_the_lowest_eV": 0.0, "net_spin_μB": 1, "structure": "One S lies 1.22 Å along the normal and 0.45 Å sideways from a site of Sn, with 1 B at 1.92 Å and 1 S at 2.04 Å. From it, that site's other neighbours are 4 S at 3.15, 3.17, 3.19 and 3.27 Å. One B lies 0.68 Å along the normal and 0.11 Å sideways from a site of Sn, with 4 S at 1.92, 1.94 and 1.96 (×2) Å. Around a taken site of Sn, S–S has closed from 3.66 to 3.10 Å, S–S has closed from 3.66 to 3.16 Å and S–S has closed from 3.66 to 3.18 Å. A site of S is empty, and around it Sn–Sn is 3.75 Å, against 3.66 Å in the perfect sheet. Those two sites are 2.57 Å apart. The sheet bends by 0.2 Å across the cell."}, {"method": "r²SCAN+rVV10, roughly, in the small cell", "above_the_lowest_eV": 0.04, "net_spin_μB": 1, "structure": "One S lies 1.21 Å along the normal and 0.51 Å sideways from a site of Sn, with 1 B at 1.91 Å and 1 S at 2.03 Å. From it, that site's other neighbours are 4 S at 3.14, 3.17 (×2) and 3.26 Å. One B lies 0.69 Å along the normal and 0.22 Å sideways from a site of Sn, with 4 S at 1.91, 1.94 (×2) and 1.97 Å. Around a taken site of Sn, S–S has closed from 3.66 to 3.07 Å, S–S has closed from 3.66 to 3.16 Å and S–S has closed from 3.66 to 3.20 Å. A site of S is empty, and around it Sn–Sn is 3.74 Å, against 3.66 Å in the perfect sheet. Those two sites are 2.58 Å apart. The sheet bends by 0.2 Å across the cell."}, {"method": "r²SCAN+rVV10, roughly, in the small cell", "above_the_lowest_eV": 0.08, "net_spin_μB": 1, "structure": "One S lies 1.25 Å along the normal and 0.76 Å sideways from a site of Sn, with 1 B at 1.92 Å and 1 S at 2.05 Å. From it, that site's other neighbours are 4 S at 3.02, 3.19, 3.34 and 3.43 Å. One B lies 0.08 Å along the normal and 0.81 Å sideways from a site of Sn, with 4 S at 1.92, 1.94 (×2) and 1.96 Å. Around a taken site of Sn, S–S has closed from 3.66 to 3.02 Å. A site of S is empty, and around it Sn–Sn is 3.90 Å, against 3.66 Å in the perfect sheet. Those two sites are 2.57 Å apart. The sheet bends by 0.2 Å across the cell."}, {"method": "r²SCAN+rVV10, roughly, in the small cell", "above_the_lowest_eV": 0.2, "net_spin_μB": 1, "structure": "One B lies 1.29 Å along the normal from a site of Sn, with 3 S at 1.83 (×2) and 1.85 Å. From it, that site's other neighbours are 3 S at 3.63 Å. Around a taken site of Sn, S–S has closed from 3.66 to 3.17 Å (×2) and S–S has closed from 3.66 to 3.18 Å."}], "run_times": ["r²SCAN+rVV10 single point in our DFT code (36 atoms): 12 s on 4 vCPUs (AMD EPYC).", "r²SCAN+rVV10 rough relaxations of the search, up to eight in turn, in our DFT code, 17 runs (36 atoms): 52 to 1,775 s each on 4 vCPUs (AMD EPYC, Intel Xeon).", "relaxations with a learned potential, and not DFT (36 atoms): 11 s on one shared H100.", "relaxations with the learned potential PET-MAD, and not DFT (36 atoms): 70 s on 16 vCPUs (Intel Xeon).", "r²SCAN+rVV10 single point in our DFT code, 6 runs (108 atoms): 27 to 82 s each on 16 vCPUs (AMD EPYC).", "r²SCAN+rVV10 relaxation in our DFT code, 19 runs (108 atoms): 63 to 735 s each on 16 vCPUs (AMD EPYC, Intel Xeon).", "HSE06 single point in our DFT code (108 atoms): 14 s on one H100.", "HSE06 relaxation in our DFT code, 14 runs (108 atoms): 12 to 29 s each on one H100.", "HSE06 search for a lower electronic state in our DFT code, 6 runs (108 atoms): 27 to 57 s each on one H100.", "r²SCAN+rVV10 search for a lower electronic state in our DFT code, 6 runs (108 atoms): 78 to 375 s each on 16 vCPUs (AMD EPYC, Intel Xeon).", "screened hybrid single point in our DFT code (108 atoms): 26 s on one H200.", "screened hybrid single point with a search for a lower electronic state in our DFT code, 4 runs (108 atoms): 40 to 78 s each on one H100.", "rev-vdW-DF2 single point in our DFT code (108 atoms): 23 s on 16 vCPUs (AMD EPYC).", "rev-vdW-DF2 relaxation with a search for a lower electronic state in our DFT code, 4 runs (108 atoms): 79 to 407 s each on 16 vCPUs (AMD EPYC, Intel Xeon).", "r²SCAN+rVV10 spin–orbit single point in our DFT code (108 atoms): 13 s on one H200.", "r²SCAN+rVV10 spin–orbit single point with a search for a lower electronic state in our DFT code, 4 runs (108 atoms): 11 to 25 s each on one H100."]}